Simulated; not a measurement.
{"formula": "CsH2", "space_group": "C2/m", "property": "relaxed structure and formation energy", "method": {"name": "r²SCAN", "program": "dft", "known_error": "On compounds other than oxides and halides in our tests, it missed measured formation enthalpies by 0.06 eV per atom and volumes by 1.6% on average. Its competing phases and elements may have used any of our builds. Put on one zero, their energies agreed within 0.13 meV per atom in nine of ten, but about one magnetic run in fifty ended in another state."}, "notes": ["A learned potential took the relaxation's first steps, and DFT finished it. No distortion of lower symmetry was looked for, except any that an order of spins or orbitals brings, so the crystal may be unstable against one.", "The hull is built from a list of measured and predicted phases of these elements, in the same method. Most of those were relaxed by a learned potential and then loosely by DFT, which in a few left the potential's cell as it was.", "The formation energy leaves out zero-point energy, which matters with so much hydrogen.", "A label such as H1 counts that element's sites, in the structure's order.", "The formation energy is relative to bcc Cs and H₂ molecules.", "Our list of phases has no other structure of this formula, so none was compared.", "The gap in r²SCAN is typically 20 to 30% too narrow, by our tests."], "values": {"formation_energy_eV_per_atom": -0.158, "energy_above_hull_meV_per_atom": 16, "cohesive_energy_eV_per_atom": 1.94, "band_gap_eV": 2.91, "gap_is_direct": false, "least_direct_gap_eV": 2.97, "density_g_per_cm3": 2.89, "volume_Å3_per_atom": 25.88, "magnetic_order": "none", "dimensions_of_bonding": 3, "is_polar": false, "nearest_neighbours_Å": {"H–H": 0.75, "Cs–H": 3.09}, "neighbours": {"Cs": "8 H at 3.09 to 3.34 Å", "H1": "1 H at 2.63 Å and 5 Cs at 3.09 to 3.18 Å", "H2": "1 H at 0.75 Å and 3 Cs (1 at 3.21 and 2 at 3.34 Å)"}, "lowest_mixture_of_other_formulas": [{"formula": "CsH", "space_group": "Fm-3m", "share_of_atoms": 0.667, "formation_energy_eV_per_atom": -0.26, "structure_is_from": "the Materials Project"}, {"formula": "H2", "share_of_atoms": 0.333}], "energy_above_that_mixture_meV_per_atom": 16}, "structure": {"cell": {"a": 8.606, "b": 5.699, "c": 6.342, "beta": 93.22}, "sites": [["Cs", "4i", 0.1689, 0, 0.2523], ["H", "4i", 0.191, 0, 0.7535], ["H", "4i", 0.4638, 0, 0.9637]], "relaxed_in": "r²SCAN", "before_relaxation": {"source": "a calculated one from the Alexandria database", "space_group": "C2/m", "cell": {"a": 8.293, "b": 5.698, "c": 6.282, "beta": 94.12}, "sites": [["Cs", "4i", 0.1721, 0, 0.2545], ["H", "4i", 0.196, 0, 0.7534], ["H", "4i", 0.4621, 0, 0.9614]]}}, "notes_on_the_results": {"notes": ["The relaxed crystal is itself among the listed phases, one from Alexandria.", "No moments survive from a start with parallel spins.", "The band gap is indirect, from a point near k = (0, 0.59, 0.5) to the zone-boundary point k = (0.5, 0.5, −0.5). The least direct gap lies at the zone-boundary point k = (0.5, 0.5, −0.5). Here k is in the reciprocal axes of the conventional cell."]}, "run_times": {"relaxation_and_ground_state": ["The learned potential PET-MAD, first guess at the structure, which DFT may not use (6 atoms): 13 s on 4 vCPUs (AMD EPYC).", "r²SCAN single point (6 atoms, 60 k-points, spin-polarised): 8 s on 4 vCPUs (Intel Xeon).", "r²SCAN relaxation (6 atoms, 60 k-points, 6 steps): 7 s on 4 vCPUs (Intel Xeon).", "r²SCAN relaxation (6 atoms, 245 k-points, 2 steps): 6 s on 16 vCPUs (Intel Xeon).", "r²SCAN single point with band energies, 3 runs (6 atoms, 60 k-points): from 6 s (bands at 32 k-points) to 9 s (bands at 116 k-points) on 4 vCPUs (Intel Xeon), summing to 21 s.", "Together these used 4.9 vCPU-minutes."]}}